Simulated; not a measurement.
{"formula": "RbCu3S2", "space_group": "C2/m", "property": "refractive index and optical absorption", "method": {"name": "r²SCAN by independent particles, moved to HSE06's gap, without excitons, local fields, phonons or spin–orbit coupling", "program": "dft", "known_error": "In our tests on 54 crystals with direct gaps over 1.2 eV, it missed the refractive index measured below the gap by 3% on average, while Abbe numbers were about a quarter too high, and absorption near the edge was often only half the measured."}, "notes": ["The onsets share the error of HSE06's gap. In our tests on 80 compounds of Cu or Ag, HSE06 missed the measured gap by 0.35 eV on average, and was usually too narrow.", "The remaining notes are on the crystal's structure and ground state.", "A real form can lie above another if it is made at high pressure or temperature. DFT can also misrank two forms, as r²SCAN puts rutile above anatase, and hcp Co above bcc.", "r²SCAN puts Cu's and Ag's filled d levels too high, so such a compound's gap is typically 0.6 to 1.1 eV too narrow, and can close."], "caution": "Some of these results are doubtful; see the notes after them.", "values": {"refractive_index_at_long_wavelengths": 2.6, "electronic_permittivity": 6.74, "refractive_index_at_589_nm": 2.95, "refractive_index_at_589_nm_by_polarisation": {"perpendicular to the ab plane": 2.75, "along a": 2.95, "along b": 3.13}, "birefringence_at_long_wavelengths": 0.192, "birefringence_at_589_nm": 0.379, "abbe_number": null, "onset_of_direct_absorption_at_1_per_μm_eV": 1.67, "onset_above_band_gap_eV": 0.13, "onset_of_direct_absorption_at_10_per_μm_eV": 2.84, "direct_absorption_at_589_nm_per_μm": 2.7, "efficiency_of_an_ideal_solar_cell_0.5_μm_thick_by_direct_absorption_percent": 25.8}, "structure": {"cell": {"a": 14.586, "b": 3.889, "c": 8.481, "beta": 111.84}, "sites": [["Rb", "4i", 0.1352, 0, 0.0428], ["Cu", "4i", 0.0645, 0, 0.4123], ["Cu", "4i", 0.3098, 0, 0.576], ["Cu", "4i", 0.4077, 0, 0.367], ["S", "4i", 0.1903, 0, 0.6791], ["S", "4i", 0.4749, 0, 0.75]], "relaxed_in": "r²SCAN", "starting_structure": "a calculated one from the Materials Project"}, "ground_state": {"method": "r²SCAN", "program": "dft", "energy_above_hull_meV_per_atom": 39, "magnetic_order": "none"}, "notes_on_the_results": {"notes": ["Every transition is moved up by 0.76 eV, which makes the least direct gap 1.58 eV, as in HSE06. The band gap in HSE06 is 1.54 eV, and without phonons nothing is absorbed between the two.", "The transition across r²SCAN's least direct gap, at Γ, is weak: its Kane energy 2|p|²/m is 0.54 eV, as a mean over polarisations. The first transition at that point whose mean Kane energy is 1 eV or more lies 0.74 eV higher.", "Some polarisation reaches 1 per μm at 1.60 eV, and at 2.12 eV all of them do, a spread of 0.51 eV. The first polarisation lies along b and the last nearly perpendicular to the ab plane, 90° apart.", "Up to 9 eV, the mean ε₂, smoothed, has peaks of 6.4 at 4.1 eV and 7.5 at 7.7 eV.", "Light of 589 nm lies above the direct gap, so the index there is the real part of a complex one, which we haven't tested and which can change fast with the wavelength. The mean index rises by 0.0932 from 656 to 486 nm, for an Abbe number of 20.9, which doesn't count, since the crystal absorbs at or near those wavelengths.", "Sunlight (AM1.5G) offers 27.8 mA/cm² above the band gap of 1.54 eV, of which a film 500 nm thick on a mirror, with no reflection at its front, absorbs 22.7. With only the radiative loss of a perfect absorber with that gap, a film's efficiency would be 25.8%.", "The remaining notes are on the crystal's structure and ground state.", "The crystal lies 39 meV per atom above another structure of this formula, one built by analogy with a form of CsCu₃S₂, in space group P-3m1."]}, "run_times": {"this_property": ["HSE06 single point with band energies (12 atoms, 80 k-points, bands at 3 k-points): 63 s on 16 vCPUs (AMD EPYC).", "r²SCAN single point with independent-particle optics, 2 runs (12 atoms, 144 k-points): 30 s (1 k-point for the optics, 17 empty bands) and 13 min (45 empty bands) on 4 vCPUs (AMD EPYC).", "Together these used 71 vCPU-minutes."]}}